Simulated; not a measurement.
{"formula": "Nb4MoGe3", "space_group": "I4/mcm", "property": "optical response and colour of a metal", "method": {"name": "r²SCAN", "program": "dft", "known_error": "In our tests on 21 metals, its reflectance near 633 nm missed the measured one by 4 percentage points in the median, but by 19 to 28 in copper, TiN and AuAl₂, and in an earlier test by 38 in VN."}, "notes": ["The spectrum is that of independent particles, without local fields or spin–orbit coupling. The free electrons' damping isn't calculated, but taken as 0.1 eV. The transitions between bands are smeared by 0.1 eV, and their lifetimes, which would smooth peaks and dips, are left out.", "A reflectance is a flat surface's at normal incidence, and the colour is that of its mirror reflection in daylight. They and ε are means over polarisations. The film is free-standing and has that mean ε, and the sunlight is AM1.5G. The sphere is far smaller than the wavelength, and a value for a range is a mean over photon energy.", "The lowest plasmon is taken as the first energy at which ε₁ rises through zero with an ε₂ under 2, or under 5 if that zero is sharp. The strongest peak of energy loss can lie far higher. Over 8 eV ε₁ often grazes zero, so the plasmon can be many eV wide, and another zero could have counted. Its energy hasn't been tested against measurement."], "structure": {"cell": {"a": 10.117, "c": 5.094}, "sites": [["Nb", "16k", 0.0774, 0.2239, 0], ["Mo", "4b", 0, 0.5, 0.25], ["Ge", "4a", 0, 0, 0.25], ["Ge", "8h", 0.1633, 0.6633, 0]], "relaxed_in": "r²SCAN", "starting_structure": "a calculated one from the Alexandria database"}, "values": {"unscreened_plasma_energy_of_free_electrons_eV": 3.18, "least_unscreened_plasma_energy_over_polarisations_eV": 2.92, "polarisation_of_plasmon_and_onset": "along c", "lowest_plasmon_eV": 20.63, "interband_onset_eV": null, "reflectance_percent": {"450 nm": 53, "550 nm": 55, "633 nm": 57, "650 nm": 58}, "permittivity_at_633_nm": {"ε1": 1.4, "ε2": 27}, "interband_ε2": {"0.5 eV": 54, "0.75 eV": 46, "1 eV": 40, "1.25 eV": 32, "1.5 eV": 35, "2 eV": 26, "3 eV": 19, "5 eV": 12}, "colour_CIELAB": {"L*": 79, "a*": 2, "b*": 2, "C*": 3}, "sunlight_absorbed_by_an_opaque_piece_percent": 42, "daylight_through_a_10_nm_film_percent": 19, "width_of_hyperbolic_range_eV": 0.0, "absorption_of_a_small_sphere_in_water_um2_per_um3": {"400 to 700 nm": 12, "700 to 1350 nm": 3.9}, "mean_interband_ε2_from_800_to_2500_nm": 40}, "ground_state": {"method": "r²SCAN", "program": "dft", "energy_above_hull_meV_per_atom": 0, "magnetic_order": "none"}, "notes_on_the_results": {"notes": ["The free electrons' plasma energy is 3.18 eV (2.9 across c and 3.6 along c). The plasmon is given for light polarised along c, where the crystal conducts best. That polarisation's ε₁ first rises through zero at 1.19 eV, but with an ε₂ of 33 that is too damped to count as a plasmon. The lowest zero that is sharp, or has little loss, is the plasmon at 20.63 eV.", "Up to 8 eV, the mean ε₂ of the transitions between bands has a local peak of 13 at 6.6 eV. For light polarised along c, the ε₂ of the transitions between bands is already over 1 at 0.3 eV, the lowest energy that is looked at, so no onset is given. A clear window, in which it stays under 1 just above the plasmon, is looked for only where the plasmon lies under 5 eV.", "At 633 nm, depending on the polarisation, it reflects 58% across c and 55% along c, a contrast of 3 points.", "The absorption of a small sphere of it in water has no strong, clear peak between 0.5 and 5 eV, but rises to 44 μm² per μm³ by 5 eV. The sphere's plasmon needs ε₁ near −3.5 and a small ε₂.", "From 0.62 eV to 1.18 eV, ε₁ is negative for one polarisation and positive for another, and that is the widest of several such stretches. But to count as hyperbolic it has to be larger in size than ε₂ in both, and no such range is 0.05 eV wide. Within that stretch it comes nearest at 0.68 eV, where ε is 7.3 + 46i across c and −8.3 + 55i along c."]}, "run_times": {"this_property": ["r²SCAN single point with independent-particle optics (16 atoms, 320 k-points, 80-point k-mesh for the optics, 238 bands, k·p interpolation between the k-points): 2.1 min on 4 vCPUs (AMD EPYC)."]}}